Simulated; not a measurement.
{"formula": "Fe2(SeO3)3", "space_group": "P6_3/m", "property": "relaxed structure and ground state", "method": {"name": "PBE", "program": "dft", "in_general": "The crystal is relaxed with density functional theory in a plane-wave PAW code, using PBE, a GGA functional, with spin. DFT starts from a learned potential's guess (PET-MAD or PET-OMat) where that lies near the starting structure, and from the starting structure too where the guess goes far. A few collinear magnetic orders are tried wherever a moment survives, and the relaxation keeps the starting symmetry unless such an order lowers it. All this is at 0 K, for perfectly ordered crystals, without zero-point energy, spin–orbit coupling, a Hubbard U or long-range dispersion forces."}, "structure": {"cell": {"a": 8.145, "c": 7.487}, "sites": [["Fe", "4f", "1/3", "2/3", 0.0452], ["Se", "6h", 0.313, 0.0336, 0.25], ["O", "6h", 0.1234, 0.5239, 0.25], ["O", "12i", 0.1772, 0.7518, 0.5702]], "relaxed_in": "PBE", "starting_structure": "a measured one from the Crystallography Open Database", "before_relaxation": {"space_group": "P6_3/m", "cell": {"a": 7.872, "c": 7.326}, "sites": [["Fe", "4f", "1/3", "2/3", 0.0461], ["Se", "6h", 0.3037, 0.0338, 0.25], ["O", "6h", 0.1197, 0.5204, 0.25], ["O", "12i", 0.1794, 0.7627, 0.5707]]}}, "values": {"volume_Å3_per_atom": 15.36, "density_g_per_cm3": 3.8, "formation_energy_eV_per_atom": -0.914, "band_gap_eV": 1.1, "least_direct_gap_eV": 1.14, "magnetic_order": "antiferromagnetic", "net_spin_moment_μB_per_formula_unit": 0.0, "largest_atomic_spin_moment_μB": 3.65}, "measured": ["Measured at an unlisted temperature: a = 7.872 Å and c = 7.326 Å (Kovrugin et al., The Journal of Physical Chemistry C, 2016; COD 1542288). The relaxed volume is 9.4% larger. In the measured cell, the relaxed fractional coordinates put every atom within 0.08 Å of its measured place."], "notes_on_the_results": {"notes": ["Relaxed Fe₂(SeO₃)₃: space group P6_3/m, 28 atoms in the primitive cell, 15.36 Å³ per atom, 3.80 g/cm³", "Neighbours: Fe has 6 O (3 at 1.93 and 3 at 2.15 Å) [FeO₆ octahedron, uneven bonds, angles 75 to 102°]. Se has 3 O (2 at 1.72 and 1 at 1.75 Å) [SeO₃ trigonal pyramid]. O1 has 1 Se at 1.75 Å and 2 Fe at 2.15 Å. O2 has 1 Se at 1.72 Å and 1 Fe at 1.93 Å (Se–O–Fe 145°). The shortest Fe–Fe distance is 3.07 Å.", "Formation energy: −0.914 eV per atom, from ferromagnetic bcc Fe (space group Im-3m), trigonal Se (space group P3_121) and O₂ molecules.", "Magnetism: antiferromagnetic, with no net moment. Spins are opposed in all of the Fe–Fe pairs at 3.07 Å and in all at 4.42 Å. The spins form alternating (111) layers, 1.8 Å apart. The moments within atomic spheres, whose radii are about 0.4 of each atom's shortest bond and so grow with it, are Fe ±3.65, O2 ±0.10 μB.", "This is the lowest state found from 12 collinear starts. On the structure relaxed from parallel spins, rougher runs with fewer k-points give the states these energies in meV per Fe, by the share of Fe–Fe pairs that are opposed: this order (all at 3.06 Å, all at 4.41 Å and none at 4.75 Å), −80; all at 3.06 Å, all at 4.41 Å and 1/3 at 4.75 Å, −74; all at 3.06 Å, all at 4.41 Å and 2/3 at 4.75 Å, −68; none at 3.06 Å, all at 4.41 Å and half at 4.75 Å, −64; parallel, 0. With each relaxed and with the full k-points, this state lies 82 meV per Fe below parallel spins. The list leaves out further states, from −62 up.", "Band gap (PBE): 1.10 eV, indirect, from a point near k = (0.27, 0.27, 0.12) to Γ. The least direct gap is 1.14 eV, at a point near k = (0.16, 0.15, 0.13). Here k is in the reciprocal axes of the conventional cell."]}, "run_times": {"this_calculation": ["The learned potential PET-OMat, first guess at the structure, which DFT may not use (28 atoms): 10 s on 4 vCPUs (AMD EPYC).", "PBE single point, 8 runs (28 atoms): from 23 s (36 k-points, light settings) to 66 s (36 k-points, spin-polarised, light settings) on 4 vCPUs (Intel Xeon), summing to 6.3 min.", "PBE single point, 9 runs (spin-polarised): from 9 s (28 atoms, 5×5×5 k-mesh) to 41 s (56 atoms, 32 k-points, light settings) on 16 vCPUs, summing to 3.3 min.", "PBE relaxation, 4 runs (28 atoms): from 12 s (3×3×3 k-mesh, spin-polarised, 6 steps) to 23 s (4×4×4 k-mesh, spin-polarised, 7 steps) on 16 vCPUs, summing to 66 s.", "PBE single point with band energies, 3 runs (28 atoms, 5×5×5 k-mesh, spin-polarised): from 16 s (bands at 42 k-points) to 45 s (bands at 52 k-points) on 16 vCPUs, summing to 80 s.", "Together these used 2.0 vCPU-hours."]}}